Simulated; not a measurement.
{"material": "amorphous SiO₂/largely crystalline HfO₂ with an oxide layer of 75% Ga and 25% Nd", "family": "dipole layers between amorphous silica and largely crystalline hafnia", "design": {"dopant": "Ga", "codopant": "Nd", "share": 25}, "added_cations_1e14_per_cm2": {"Ga": 5.44, "Nd": 1.81}, "method": "Learned potentials made this structure. NEP89 quenched the two films, and PET-MAD relaxed them, and then, with every mass set to 25 u, melted the middle of the stack at 5000 K, held it at 3200 K for 4.5 ps, cooled it to 1400 K in 9 ps and then to 100 K, and relaxed it. r²SCAN in our DFT code at 500 eV (PAW, Γ point, dipole correction) then relaxed it for up to 12 steps, towards 0.12 eV/Å. Atoms tagged 0 stayed where the potentials put them, and those tagged 2 moved as one body. The undoped stacks' and crystalline oxides' values were calculated beforehand in our DFT code, with the same PAW files. A threshold shift is the vacuum step of a blank, which is the same stack with a layer of HfO₂, less this stack's. The learned potential is poor for open 4f shells, so it melted La in place of Nd, and only the DFT relaxation tells the two apart. There Nd is trivalent, with its 4f electrons held in the core, so their levels are left out of the gap.", "check_against_measurements": "This method missed its check: for six elements, differences between mean shifts were 0.32 V off, where 0.25 was allowed and predicting no change gives 0.44. That supports a large change's direction, and not its size. The other quantities are unchecked. No measured shift was compared for Ga. No measured shift was compared for Nd.", "limits": "There is no silicon channel, gate metal or fixed charge, and the layer was put at the interface by hand. The potentials have no explicit long-range electrostatics. PET-MAD's energies favour large dipoles more than r²SCAN's do, so it probably exaggerates differences between layers. The slab's free faces can set its gap. The melt's height is fixed by an assumed volume for each oxide, which the added thickness mostly repeats.", "note": "This is one small glass. Its step scatters from glass to glass by 0.6 to 1.2 V, depending on the layer, so only the mean of many is a prediction. A state's shares are as our DFT code divides it among the atoms, and another division would give other shares.", "caution": "Some of these results are doubtful; see the notes after them.", "zero_of_the_shifts": "The blank only adds HfO₂ to HfO₂, which should shift nothing, yet its vacuum step lies 0.26 ± 0.05 V from that of the stack with no layer, for an unknown cause. So the zero of these shifts is unsure by about that much, and those from the blank were mostly more negative than the measured ones. This layer's mean shift is negative from the blank and positive from the stack with no layer, so the calculation doesn't show which way it moves a threshold.", "threshold_shift_of_all_cells_V": {"mean": -0.177, "standard_error": 0.075, "cells": 128, "mean_from_the_stack_with_no_layer": 0.088}, "r2SCAN": {"vacuum_step_hafnia_less_silica_eV": -1.269, "slab_gap_eV": 3.575, "highest_filled_state_shares": {"O": 0.95, "Si": 0.0, "Hf": 0.04, "Ga": 0.01, "Nd": 0.0}, "lowest_empty_state_shares": {"O": 0.47, "Si": 0.0, "Hf": 0.44, "Ga": 0.08, "Nd": 0.01}, "threshold_shift_V": 0.353, "largest_force_left_eV_per_angstrom": 0.088, "dopants": {"Ga": {"effective_coordination_number": 3.9, "oxygen_bond_angstrom": 1.85, "share_of_its_oxygens_on_Si": 0.19, "share_of_its_oxygens_on_Hf": 0.81}, "Nd": {"effective_coordination_number": 5.23, "oxygen_bond_angstrom": 2.394, "share_of_its_oxygens_on_Si": 0.36, "share_of_its_oxygens_on_Hf": 0.64}}, "Si_O_Si_bridges": 44, "oxygens_on_one_Si": 8, "O_O_bonds": 0}, "structure_from_the_learned_potentials": {"cell_angstrom": [10.5, 10.5, 29.0], "elements": "O O O O O O O O O O Si O O Si O Si O Si Si Si O O Si O Si Si O O O O O O O O O Si Si Si Si O O O O Si Si Si Si O O O O O O Si O Si Si Si O Si Si O O O Si O O O O O O O O O Hf O O Hf O O O O Hf Hf O Hf Hf O O O O O O O Hf Hf Hf O O O Hf O O O O Hf O O O O O Hf Hf O O O O Hf O O O Hf Hf O O Hf Hf O O O Hf O Hf O O Hf Hf O Hf O Hf O O O Ga O Nd O O O Nd Ga O O Ga O Ga Ga O O O O O Ga", "tags": "11111101011001100110110011000111111010000000110010101101010001010100000021221212222211112112111112211221111222121222221121212211222221111121221111111111111111111111", "positions_angstrom": [[2.12, 4.707, 12.007], [4.194, 6.277, 12.806], [9.123, 9.954, 10.697], [1.166, 0.338, 9.993], [10.259, 4.746, 10.819], [8.131, 2.109, 14.886], [4.453, 9.65, 6.793], [9.784, 0.462, 13.008], [8.537, 1.467, 6.344], [8.662, 6.679, 11.078], [3.665, 5.105, 11.763], [7.376, 3.233, 5.031], [0.946, 4.693, 7.033], [5.877, 3.375, 13.038], [5.86, 0.093, 10.596], [6.876, 3.673, 8.955], [5.668, 2.308, 6.556], [6.168, 0.67, 12.064], [1.631, 1.869, 10.172], [7.638, 4.477, 6.072], [7.629, 4.593, 10.034], [6.97, 2.112, 9.402], [7.037, 1.801, 5.816], [3.736, 7.984, 8.852], [3.155, 0.978, 12.333], [10.231, 10.223, 9.56], [4.227, 7.091, 6.445], [0.634, 2.072, 6.624], [2.06, 8.692, 6.926], [9.022, 6.083, 13.851], [4.683, 3.878, 12.039], [3.888, 5.694, 10.256], [7.256, 10.174, 12.701], [0.754, 2.473, 11.363], [6.996, 4.408, 13.455], [10.15, 5.696, 7.057], [8.426, 6.982, 12.675], [1.544, 3.213, 7.362], [5.978, 0.838, 9.203], [6.539, 0.26, 5.439], [0.088, 8.867, 8.759], [5.784, 6.479, 8.422], [7.687, 3.846, 7.57], [4.573, 2.698, 7.682], [5.327, 7.434, 12.514], [4.715, 6.941, 9.604], [0.469, 8.68, 7.177], [9.09, 5.178, 5.932], [5.298, 7.74, 10.915], [5.279, 3.87, 8.597], [7.203, 7.811, 15.669], [10.352, 9.984, 6.401], [3.097, 1.654, 10.87], [8.854, 9.91, 12.313], [9.738, 0.863, 8.531], [0.638, 3.982, 11.928], [5.798, 6.813, 6.814], [9.026, 5.461, 10.081], [4.536, 1.378, 8.638], [9.944, 0.983, 6.931], [3.575, 8.362, 7.263], [6.813, 7.042, 12.894], [6.461, 5.6, 5.985], [2.438, 10.054, 12.624], [6.073, 9.755, 6.656], [9.098, 8.436, 12.895], [9.519, 5.755, 8.55], [6.605, 8.215, 6.504], [3.15, 3.108, 7.021], [6.627, 10.364, 8.072], [1.504, 2.949, 8.95], [10.481, 7.232, 6.66], [4.703, 1.423, 22.151], [10.25, 3.161, 15.821], [1.2, 8.144, 23.541], [1.198, 9.398, 21.958], [1.163, 5.464, 18.248], [6.449, 5.56, 22.441], [4.715, 0.711, 12.772], [1.203, 6.673, 22.153], [6.449, 4.185, 23.911], [8.197, 9.4, 21.958], [9.95, 5.561, 22.441], [4.702, 2.893, 23.543], [5.149, 3.08, 14.517], [1.2, 4.045, 19.845], [8.357, 9.222, 19.966], [1.157, 2.829, 18.179], [8.2, 6.676, 22.151], [7.925, 1.953, 18.16], [9.514, 0.458, 20.28], [1.203, 4.147, 21.961], [0.216, 5.712, 15.811], [5.452, 5.359, 18.069], [1.273, 4.115, 16.595], [1.148, 6.989, 19.763], [2.874, 1.781, 18.122], [2.952, 1.745, 23.968], [2.95, 4.186, 23.919], [10.239, 8.602, 19.256], [8.402, 2.184, 20.13], [9.945, 1.746, 23.968], [2.952, 6.996, 23.969], [6.907, 0.252, 20.144], [1.876, 10.435, 17.638], [8.748, 4.022, 14.522], [4.195, 0.16, 18.694], [6.45, 9.436, 23.916], [8.201, 1.428, 22.142], [4.7, 6.675, 22.149], [10.011, 3.13, 20.158], [9.948, 0.31, 22.442], [5.996, 1.152, 18.55], [6.449, 6.994, 23.968], [9.95, 6.996, 23.967], [4.706, 9.399, 21.956], [4.697, 4.148, 21.96], [2.95, 0.31, 22.441], [2.297, 7.826, 18.2], [2.628, 2.47, 16.183], [1.199, 1.423, 22.158], [4.922, 4.085, 19.689], [4.702, 8.144, 23.541], [10.298, 5.723, 20.357], [2.95, 9.437, 23.91], [8.2, 2.894, 23.537], [8.872, 6.732, 16.187], [6.292, 2.701, 19.988], [8.2, 4.152, 21.955], [6.455, 1.743, 23.966], [8.199, 8.145, 23.542], [9.949, 4.188, 23.912], [6.452, 0.308, 22.44], [2.688, 5.669, 20.335], [3.062, 2.982, 19.822], [5.882, 9.233, 15.625], [1.705, 7.008, 16.353], [6.64, 0.221, 16.756], [1.2, 2.896, 23.545], [6.341, 5.425, 20.377], [2.951, 5.558, 22.446], [9.945, 9.438, 23.913], [8.438, 6.461, 18.033], [4.109, 0.08, 15.277], [3.841, 1.885, 14.917], [9.771, 0.276, 16.597], [5.421, 5.31, 15.824], [10.424, 3.735, 13.33], [2.611, 1.956, 13.52], [7.75, 4.982, 15.971], [0.406, 1.309, 14.612], [8.274, 1.304, 16.48], [10.432, 8.091, 16.593], [4.959, 8.57, 13.666], [6.853, 6.407, 18.908], [4.644, 8.359, 16.799], [3.383, 9.258, 17.8], [0.187, 9.583, 17.652], [6.641, 2.192, 12.227], [6.863, 8.184, 19.329], [4.752, 2.648, 17.907], [2.891, 5.352, 16.035], [2.261, 8.263, 15.022], [3.274, 9.33, 14.063]]}, "structure_after_r2SCAN": {"cell_angstrom": [10.5, 10.5, 29.0], "elements": "O O O O O O O O O O Si O O Si O Si O Si Si Si O O Si O Si Si O O O O O O O O O Si Si Si Si O O O O Si Si Si Si O O O O O O Si O Si Si Si O Si Si O O O Si O O O O O O O O O Hf O O Hf O O O O Hf Hf O Hf Hf O O O O O O O Hf Hf Hf O O O Hf O O O O Hf O O O O O Hf Hf O O O O Hf O O O Hf Hf O O Hf Hf O O O Hf O Hf O O Hf Hf O Hf O Hf O O O Ga O Nd O O O Nd Ga O O Ga O Ga Ga O O O O O Ga", "tags": "11111101011001100110110011000111111010000000110010101101010001010100000021221212222211112112111112211221111222121222221121212211222221111121221111111111111111111111", "positions_angstrom": [[2.161, 4.786, 12.027], [4.232, 6.406, 12.808], [9.157, 10.052, 10.722], [1.176, 0.369, 10.01], [10.245, 4.805, 10.882], [8.351, 2.288, 14.849], [4.453, 9.65, 6.793], [9.984, 0.439, 13.063], [8.537, 1.467, 6.344], [8.661, 6.776, 10.958], [3.708, 5.207, 11.804], [7.376, 3.233, 5.031], [0.946, 4.693, 7.033], [5.914, 3.454, 13.094], [5.926, 0.15, 10.634], [6.876, 3.673, 8.955], [5.668, 2.308, 6.556], [6.265, 0.796, 12.074], [1.644, 1.899, 10.195], [7.638, 4.477, 6.072], [7.645, 4.59, 10.035], [6.978, 2.112, 9.381], [7.037, 1.801, 5.816], [3.736, 7.984, 8.852], [3.236, 0.942, 12.293], [10.252, 10.238, 9.564], [4.227, 7.091, 6.445], [0.634, 2.072, 6.624], [2.06, 8.692, 6.926], [9.19, 6.092, 13.625], [4.713, 3.977, 12.123], [3.934, 5.733, 10.28], [7.38, 10.359, 12.754], [0.787, 2.548, 11.376], [6.972, 4.495, 13.641], [10.15, 5.696, 7.057], [8.493, 7.053, 12.565], [1.544, 3.213, 7.362], [5.978, 0.838, 9.203], [6.539, 0.26, 5.439], [0.088, 8.867, 8.759], [5.784, 6.479, 8.422], [7.687, 3.846, 7.57], [4.573, 2.698, 7.682], [5.42, 7.51, 12.525], [4.748, 6.98, 9.62], [0.469, 8.68, 7.177], [9.09, 5.178, 5.932], [5.366, 7.787, 10.907], [5.279, 3.87, 8.597], [7.681, 8.391, 15.666], [10.352, 9.984, 6.401], [3.121, 1.688, 10.87], [8.958, 10.001, 12.348], [9.738, 0.863, 8.531], [0.686, 4.057, 11.95], [5.798, 6.813, 6.814], [9.028, 5.482, 10.074], [4.536, 1.378, 8.638], [9.944, 0.983, 6.931], [3.575, 8.362, 7.263], [6.899, 7.052, 12.859], [6.461, 5.6, 5.985], [2.694, 9.944, 12.508], [6.073, 9.755, 6.656], [9.146, 8.492, 12.84], [9.519, 5.755, 8.55], [6.605, 8.215, 6.504], [3.15, 3.108, 7.021], [6.627, 10.364, 8.072], [1.504, 2.949, 8.95], [10.481, 7.232, 6.66], [4.984, 1.982, 22.214], [10.267, 3.473, 15.946], [1.482, 8.703, 23.604], [1.479, 9.957, 22.02], [1.398, 5.861, 18.3], [6.731, 6.119, 22.503], [4.806, 0.852, 12.781], [1.484, 7.232, 22.216], [6.73, 4.744, 23.974], [8.478, 9.959, 22.021], [10.232, 6.12, 22.504], [4.984, 3.452, 23.605], [5.181, 3.054, 14.539], [1.465, 4.5, 19.897], [8.631, 9.752, 20.03], [1.393, 3.216, 18.266], [8.481, 7.235, 22.213], [8.189, 2.374, 18.164], [9.782, 0.985, 20.332], [1.485, 4.706, 22.024], [0.375, 6.026, 15.861], [5.61, 5.793, 18.184], [1.355, 4.383, 16.623], [1.434, 7.469, 19.824], [3.1, 2.173, 18.105], [3.234, 2.304, 24.031], [3.231, 4.745, 23.982], [10.514, 9.073, 19.353], [8.635, 2.686, 20.139], [10.227, 2.306, 24.031], [3.234, 7.556, 24.031], [7.17, 0.797, 20.192], [2.153, 10.795, 17.707], [8.824, 4.296, 14.566], [4.457, 0.615, 18.707], [6.731, 9.996, 23.979], [8.482, 1.987, 22.205], [4.982, 7.234, 22.212], [10.244, 3.642, 20.223], [10.229, 0.869, 22.504], [6.23, 1.622, 18.544], [6.73, 7.553, 24.03], [10.232, 7.555, 24.03], [4.988, 9.958, 22.019], [4.979, 4.707, 22.022], [3.231, 0.87, 22.504], [2.596, 8.216, 18.254], [2.66, 2.679, 16.131], [1.481, 1.982, 22.22], [5.124, 4.651, 19.83], [4.983, 8.703, 23.603], [10.588, 6.227, 20.423], [3.232, 9.996, 23.972], [8.482, 3.453, 23.6], [9.054, 7.059, 16.296], [6.504, 3.239, 19.905], [8.482, 4.711, 22.018], [6.736, 2.302, 24.028], [8.481, 8.704, 23.605], [10.23, 4.747, 23.975], [6.734, 0.867, 22.503], [2.994, 6.131, 20.391], [3.358, 3.424, 19.797], [6.16, 9.57, 15.654], [1.928, 7.239, 16.497], [6.85, 0.618, 16.795], [1.482, 3.455, 23.608], [6.56, 5.991, 20.46], [3.233, 6.117, 22.508], [10.227, 9.997, 23.976], [8.595, 6.798, 18.111], [4.243, 0.186, 15.294], [3.819, 1.924, 14.889], [10.03, 0.599, 16.617], [5.474, 4.949, 16.095], [10.544, 3.788, 13.397], [2.589, 1.849, 13.506], [7.878, 5.345, 15.988], [0.398, 1.662, 14.562], [8.52, 1.621, 16.518], [10.689, 8.368, 16.746], [5.167, 8.67, 13.68], [6.993, 6.932, 18.936], [5.065, 8.745, 16.982], [3.691, 9.644, 17.794], [0.474, 9.933, 17.671], [6.71, 2.336, 12.217], [7.17, 8.694, 19.376], [4.973, 3.052, 17.664], [3.07, 5.52, 16.128], [2.536, 8.426, 15.153], [3.485, 9.391, 14.049]]}, "notes_on_the_results": {"known_limit": "Where our DFT code holds a lanthanide's 4f shell in the core, it uses pslibrary's PAW files with an added f projector. That projector was set by agreement with VASP, so a repeat in VASP isn't wholly independent. "}, "run_times": ["melt and quench of 2 cells with the learned potential PET-MAD, 64 runs (164 atoms): 2,640 to 5,559 s each on 4 vCPUs (AMD EPYC, Intel Xeon).", "r²SCAN relaxation in our DFT code, 128 runs (164 atoms): 117 to 1,167 s each on 16 vCPUs (AMD EPYC, Intel Xeon).", "HSE06 single point in our DFT code, 4 runs (164 atoms): 481 to 775 s each on 16 vCPUs (AMD EPYC, Intel Xeon)."]}